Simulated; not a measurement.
{"formula": "AgClF2", "space_group": "P-1", "property": "electric field gradients and quadrupole couplings", "method": {"name": "r²SCAN+rVV10", "program": "dft", "known_error": "In our tests on 74 crystals, none a known magnet or with a U, 83 quadrupole couplings lay typically 10% from the measured ones, but small ones can be far off, and in four salts with nearly degenerate d orbitals Fe's Mössbauer splittings were mostly 1.6 to 3 times too large."}, "notes": ["The gradients are for atoms at rest. Vzz is the tensor's principal value of largest size. A coupling is the size of eQVzz/h, for the isotope's tabulated quadrupole moment Q (Stone, IAEA, INDC(NDS)-0833, 2021). A site's number counts its element's sites in the structure's order.", "The gradients are those of the magnetic state, whose order, uneven filling of the orbitals or slight distortion can give a site a gradient or an asymmetry that the structure's symmetry forbids. Where it makes a site's atoms differ, the largest is given. An NQR line leaves out the hyperfine field of that order, which would split it.", "The remaining notes are on the crystal's structure and ground state.", "Without a U, the gap in r²SCAN+rVV10 of a compound with moments on an open d shell can be several times too narrow.", "r²SCAN+rVV10 can choose the wrong magnetic order, or give one to a crystal that really has none."], "caution": "Some of these results are doubtful; see the notes after them.", "structure": {"cell": {"a": 3.76, "b": 6.024, "c": 7.694, "alpha": 107.32, "beta": 101.09, "gamma": 98.03}, "sites": [["Ag", "2i", 0.2453, 0.2458, 0.4901], ["Cl", "2i", 0.3969, 0.906, 0.0727], ["F", "2i", 0.1469, 0.8684, 0.3764], ["F", "2i", 0.3501, 0.6136, 0.6277]], "relaxed_in": "r²SCAN+rVV10", "starting_structure": "a calculated one from the Alexandria database"}, "values": {"sites": {"Ag": {"Vzz_1e21_V_per_m2": -13.7, "asymmetry": 0.74}, "Cl": {"Vzz_1e21_V_per_m2": 55.0, "asymmetry": 0.03, "Vzz_axis": "towards a neighbouring Cl", "isotope": "35Cl", "quadrupole_coupling_size_MHz": 109, "highest_NQR_line_MHz": 54.3}, "F1": {"Vzz_1e21_V_per_m2": 10.8, "asymmetry": 0.83}, "F2": {"Vzz_1e21_V_per_m2": 12.0, "asymmetry": 0.67}}}, "ground_state": {"method": "r²SCAN+rVV10", "program": "dft", "energy_above_hull_meV_per_atom": 104, "magnetic_order": "antiferromagnetic"}, "notes_on_the_results": {"notes": ["By Löwdin's projections, Cl's p orbital along the axis of Vzz holds 1.06 electrons, and the two across it 1.97 each on average. These counts move charge from anions to cations, so they compare only between sites with like neighbours, and to about 0.03 electron. In our tests such counts followed large changes of a gradient, but not always those of about 10%.", "Where the asymmetry is near 1, Vzz's sign and axis say little."]}, "run_times": {"this_property": ["r²SCAN+rVV10 single point with electric field gradients (8 atoms, 270 k-points, spin-polarised): 67 s on 16 vCPUs (Intel Xeon).", "r²SCAN+rVV10 single point (8 atoms, 270 k-points, spin-polarised): 88 s on 16 vCPUs (Intel Xeon).", "Together these used 41 vCPU-minutes."]}}